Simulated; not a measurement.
{"formula": "K3InF7", "space_group": "Cm", "property": "effective masses", "method": {"name": "r²SCAN without spin–orbit coupling or phonons, as the bare bands' conductivity masses, averaged over each edge's carriers at 300 K", "program": "The DFT code and BoltzTraP2 26.3.1"}, "notes": ["A carrier's mass is the harmonic mean over directions.", "The distance to the next band is the least at one k-point, among the states within 0.1 eV of the edge.", "A density-of-states mass is that of one band with both spins which would hold as many carriers.", "Spin–orbit coupling on its heavy atoms can change the masses markedly.", "The moments are held in their order, which a real crystal may have lost at 300 K. Another order, even of nearly the same energy, can halve or double a heavy mass.", "Values are capped at 50 mₑ. A heavier mass is only rough, and the interpolation's noise can make it far too light.", "Coordinates of k are in the reciprocal axes of the conventional cell.", "The remaining notes are on the crystal's structure and ground state.", "Where the moments lie on non-metals, the gap in r²SCAN can be far narrower than a hybrid functional's.", "r²SCAN can choose the wrong magnetic order, or give one to a crystal that really has none."], "caution": "Some of these results are doubtful; see the notes after them.", "values": {"electron_mass_mₑ": 8.6, "electron_masses_by_direction_mₑ": {"along b": 6.7, "at 19° from [101]": 7.6, "at 8° from [10−1]": 15}, "electron_density_of_states_mass_mₑ": 4.1, "effective_density_of_conduction_states_at_300_K_per_cm3": 2e+20, "conduction_bottom_at": "zone-boundary point k = (0, 1, 0)", "distance_to_the_next_conduction_band_of_its_spin_eV": "over 5", "distance_to_the_conduction_bottom_of_the_other_spin_eV": 4.67, "hole_mass_mₑ": "over 50", "hole_masses_by_direction_mₑ": {"along b": 30, "at 11° from the normal to the ab plane": "over 50", "at 11° from a": "over 50"}, "hole_density_of_states_mass_mₑ": 21, "effective_density_of_valence_states_at_300_K_per_cm3": 2.4e+21, "valence_top_at": "zone-boundary point k = (0, 1, 0)", "distance_to_the_next_valence_band_of_its_spin_eV": 0.04, "distance_to_the_valence_top_of_the_other_spin_eV": 0.01}, "structure": {"cell": {"a": 8.8, "b": 9.347, "c": 6.006, "beta": 130.46}, "sites": [["K", "2a", 0, 0, 0], ["K", "4b", 0.0456, 0.2649, 0.5396], ["In", "2a", 0.4771, 0, 0.9809], ["F", "2a", 0.1917, 0, 0.5642], ["F", "2a", 0.3613, 0, 0.1882], ["F", "2a", 0.6488, 0, 0.8612], ["F", "4b", 0.2561, 0.3971, 0.4189], ["F", "4b", 0.4447, 0.2226, 0.9347]], "relaxed_in": "r²SCAN", "starting_structure": "a calculated one from the Alexandria database"}, "ground_state": {"method": "r²SCAN", "program": "dft", "energy_above_hull_meV_per_atom": 38, "magnetic_order": "ferromagnetic", "kind_of_order_is_decided_in_this_method": false}, "notes_on_the_results": {"notes": ["Electrons, whose edge lies at the zone-boundary point k = (0, 1, 0): 6.65 mₑ along b, 7.56 at 19° from [101] and 14.9 at 8° from [10−1], with a harmonic mean of 8.58. Their density-of-states mass, that of one band with both spins which would hold as many carriers as all their valleys do, is 4.05 mₑ. At the edge's own wavevector, the next band of its spin lies 5.88 eV higher. Among the states within 0.1 eV of the edge, that vertical distance falls to about 5.14 eV. The other spin's edge lies about 4.67 eV higher.", "Holes, whose edge lies at the zone-boundary point k = (0, 1, 0): 29.9 mₑ along b, 60 at 11° from the normal to the ab plane and 320 at 11° from a, with a harmonic mean of 56. Their density-of-states mass, that of one band with both spins which would hold as many carriers as all their valleys do, is 21.0 mₑ. At the edge's own wavevector, the next band of its spin lies 0.20 eV lower. Among the states within 0.1 eV of the edge, that vertical distance falls to about 0.04 eV. The other spin's edge lies about 0.01 eV lower.", "HSE06 puts the valence top at zone-boundary point k = (0.5, 0.5, 0), so the holes' masses may differ from these.", "The gap of these bands, 1.62 eV, is well under HSE06's, 3.41, so their edges may be other states than the real ones, or have other shapes.", "The remaining notes are on the crystal's structure and ground state.", "The crystal's relaxation moved far from the starting structure.", "The magnetic order is undecided, since the lowest states are too close to rank with confidence.", "The gap depends on the order: in r²SCAN and on the same k-points, another state, with opposed spins and no net moment, has a gap that is 0.07 eV wider."], "on_the_method": {"known_error": "We have no test on magnets or on bands as narrow as its electrons' and holes', whose masses depend strongly on the functional, and whose real carriers often hop as small polarons."}}, "run_times": {"this_property": ["r²SCAN single point with band energies, 4 runs (11 atoms, 6×6×6 k-mesh, spin-polarised): from 13 s (bands at 84 k-points) to 54 s (bands at 320 k-points) on 16 vCPUs, summing to 2.4 min.", "BoltzTraP2, band interpolation and Boltzmann transport (11 atoms, 15 bands, 342 irreducible k-points): 10 s on 4 vCPUs (Intel Xeon).", "Together these used 39 vCPU-minutes."]}}